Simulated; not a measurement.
{"formula": "La6OsI10", "space_group": "P-1", "property": "electric field gradients and quadrupole couplings", "method": {"name": "r²SCAN+rVV10", "program": "dft", "known_error": "In our tests on 74 crystals, 83 quadrupole couplings of various elements lay typically 10% from the measured ones, and within 25% four times in five, though small ones can be far off."}, "notes": ["The gradients are for atoms at rest. Vzz is the tensor's principal value of largest size. A coupling is the size of eQVzz/h, for the isotope's tabulated quadrupole moment Q (Stone, IAEA, INDC(NDS)-0833, 2021). A site's number counts its element's sites in the structure's order. The gradients are calculated with harder PAW data than usual, which can change the gradients at elements other than Os by about a tenth.", "Spin–orbit coupling is left out, which can move the gradients at and beside Os and I. In our tests it moved some heavy elements' by next to nothing, and Bi's in Bi₂Se₃ by over half."], "caution": "Some of these results are doubtful; see the notes after them.", "structure": {"cell": {"a": 8.058, "b": 9.845, "c": 10.115, "alpha": 108.56, "beta": 97.67, "gamma": 105.92}, "sites": [["La", "2i", 0.0271, 0.7239, 0.9186], ["La", "2i", 0.1196, 0.0418, 0.7468], ["La", "2i", 0.3732, 0.144, 0.1804], ["Os", "1a", 0, 0, 0], ["I", "2i", 0.0895, 0.3731, 0.8164], ["I", "2i", 0.1929, 0.7235, 0.6373], ["I", "2i", 0.2763, 0.087, 0.4637], ["I", "2i", 0.368, 0.4765, 0.2796], ["I", "2i", 0.4488, 0.8134, 0.091]], "relaxed_in": "r²SCAN+rVV10", "starting_structure": "a measured one from the Crystallography Open Database"}, "values": {"sites": {"La1": {"Vzz_1e21_V_per_m2": 7.47, "asymmetry": 0.25, "isotope": "139La", "quadrupole_coupling_size_MHz": 37.2, "highest_NQR_line_MHz": 7.92}, "La2": {"Vzz_1e21_V_per_m2": -8.39, "asymmetry": 0.51, "isotope": "139La", "quadrupole_coupling_size_MHz": 41.8, "highest_NQR_line_MHz": 8.71}, "La3": {"Vzz_1e21_V_per_m2": -9.75, "asymmetry": 0.12, "isotope": "139La", "quadrupole_coupling_size_MHz": 48.6, "highest_NQR_line_MHz": 10.4}, "I1": {"Vzz_1e21_V_per_m2": -12.8, "asymmetry": 0.78, "isotope": "127I", "quadrupole_coupling_size_MHz": 212, "highest_NQR_line_MHz": 58.2}, "I2": {"Vzz_1e21_V_per_m2": -3.93, "asymmetry": 0.83, "isotope": "127I", "quadrupole_coupling_size_MHz": 65.3, "highest_NQR_line_MHz": 17.8}, "I3": {"Vzz_1e21_V_per_m2": -13.4, "asymmetry": 0.82, "isotope": "127I", "quadrupole_coupling_size_MHz": 224, "highest_NQR_line_MHz": 60.9}, "I4": {"Vzz_1e21_V_per_m2": -6.45, "asymmetry": 0.98, "isotope": "127I", "quadrupole_coupling_size_MHz": 107, "highest_NQR_line_MHz": 28.5}, "I5": {"Vzz_1e21_V_per_m2": 6.74, "asymmetry": 0.22, "isotope": "127I", "quadrupole_coupling_size_MHz": 112, "highest_NQR_line_MHz": 33.3}}}, "ground_state": {"method": "r²SCAN+rVV10", "program": "dft", "energy_above_hull_meV_per_atom": 0, "magnetic_order": "none"}, "notes_on_the_results": {"notes": ["By Löwdin's projections, Os's d orbitals hold 6.97 electrons, and dxy + dx²−y² − (dxz + dyz)/2 − dz² is 0.00, with z along the axis of Vzz. These counts move charge from anions to cations, so they compare only between sites with like neighbours, and to about 0.03 electron. A positive imbalance makes Vzz more positive, but uneven p orbitals, which aren't counted, often outweigh it.", "Where the asymmetry is near 1, Vzz's sign and axis say little.", "The remaining notes are on the crystal's structure and ground state.", "In r²SCAN+rVV10, a gap as narrow as this crystal's is often half the real one, or less."]}, "run_times": {"this_property": ["r²SCAN+rVV10 single point with electric field gradients (17 atoms, 60 k-points, 800 eV cutoff): 2.6 min on 16 vCPUs (AMD EPYC).", "r²SCAN+rVV10 single point (17 atoms, 60 k-points): 58 s on 16 vCPUs (AMD EPYC).", "Together these used 58 vCPU-minutes."]}}